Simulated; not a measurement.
{"formula": "Ba3Ti2TaO9", "space_group": "P-3m1", "property": "magnetic ground state among collinear orders", "method": {"name": "r²SCAN+U (U = 1.4 eV on Ti)", "program": "dft", "known_error": "On oxides and halides with a U in our tests, it told rightly whether a magnet has a net moment or is an antiferromagnet in 158 of 184, missed measured ordered moments by 0.3 μB on average, and gave an order to 10 of 11 that really have none. Its competing phases and elements may have used one too. Put on one zero, their energies agreed within 0.13 meV per atom in nine of ten, but about one magnetic run in fifty ended in another state."}, "notes": ["The moments are spins alone, and a site's is that within a sphere whose radius is about 0.4 of its atom's shortest bond.", "A label such as O1 counts that element's sites, in the structure's order.", "The values with spin–orbit coupling rest on a further run, with no atom moved and the spins started along c. All the others leave it out.", "The polarisation is averaged over about 0.1 eV.", "A U can give moments to a compound with one d electron that really has none, as it does the metal SrVO₃, and VO₂, whose ions really pair."], "caution": "Some of these results are doubtful; see the notes after them.", "structure": {"cell": {"a": 5.721, "c": 6.99}, "sites": [["Ba", "1a", 0, 0, 0], ["Ba", "2d", "1/3", "2/3", 0.3312], ["Ti", "2d", "1/3", "2/3", 0.8432], ["Ta", "1b", 0, 0, 0.5], ["O", "3e", 0.5, 0, 0], ["O", "6i", 0.1653, 0.8347, 0.6656]], "relaxed_in": "r²SCAN+U (U = 1.4 eV on Ti)", "starting_structure": "a guess, made by putting other elements into another crystal's structure, and relaxing or resizing it with learned potentials"}, "values": {"magnetic_order": "ferromagnetic", "kind_of_order_is_decided_in_this_method": false, "net_moment_μB_per_formula_unit": 1.0, "magnetisation_T": 0.059, "site_moments_μB": {"Ti": 0.35, "Ta": 0.05, "O1": -0.04}, "spin_polarisation_at_fermi_level_percent": 100, "whole_band_gap_of_the_insulating_spin_eV": 3.22, "with_spin_orbit": {"sizes_of_spin_moments_μB": {"Ti": 0.35}, "net_spin_moment_μB_per_formula_unit": 1.0}, "without_it_on_the_same_k_points": {"sizes_of_spin_moments_μB": {"Ti": 0.35}, "net_spin_moment_μB_per_formula_unit": 1.0}, "list_of_orders": [{"order": "parallel spins", "energy_meV_per_magnetic_atom": 0}, {"order": "spins opposed in none of the Ti–Ti pairs at 3.96 Å and all at 5.83 Å", "energy_meV_per_magnetic_atom": 8.5}, {"order": "spins opposed in 2/3 of the Ti–Ti pairs at 3.96 Å and 1/3 at 5.83 Å", "energy_meV_per_magnetic_atom": 10.2}, {"order": "spins opposed in 1/3 of the Ti–Ti pairs at 3.96 Å and 1/3 at 5.83 Å", "energy_meV_per_magnetic_atom": 22}]}, "ground_state": {"method": "r²SCAN+U", "program": "dft", "energy_above_hull_meV_per_atom": 3}, "notes_on_the_results": {"notes": ["By their coarse meshes of k-points, the list's energies can be several meV off.", "The magnetic order is undecided, since the lowest states are too close to rank with confidence. One of them has opposed spins and no net moment, and the values are for another. The pairs that O bridges at over 140° are Ti–O–Ti at 3.96 Å (180°).", "This is the lowest state found from 11 collinear starts. The list's distances and energies, per Ti, are from rougher runs with fewer k-points, on the structure relaxed from parallel spins. With the two compared states relaxed and with the full k-points, the best other state lies 3.3 meV per Ti higher. The list leaves out further states, from +24 up.", "The Ti ions lie on a symmetry axis and, by a rough count from the net moment, may have their d level partly filled, and no run started from a Jahn–Teller distortion that alternates from ion to ion. So r²SCAN+U could have missed a gap that needs such a distortion, or an order of the orbitals or charges.", "The electrons with a U may settle in several states, and this is the lowest that a search found in this cell.", "The ground state's Fermi level lies about 0.8 eV above a gap of about 2.2 eV, with 1 electron between them for every 15 atoms. It is a half-metal, with its gap in the minority spin.", "The crystal comes out as a metal with its U, which suits insulators: a U favours moments, and an order of charges or orbitals that would open a gap can be missed."]}}